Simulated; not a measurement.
{"material": "amorphous ZrO₂ on monolayer MoSe₂", "family": "amorphous insulators on monolayer channels", "design": {"channel": "MoSe2", "host": "Zr", "guest": null, "share": 0.3, "nitrogen": 0}, "what": "one periodic stack of amorphous ZrO₂ and monolayer MoSe₂, with two interfaces", "formula": "Mo12Zr39H8O82Se24", "method": "A stack is periodic, with one perfect trigonal prismatic sheet of 12 formula units between the two faces of a film of the insulator. The film was melted and quenched alone by the learned potential PET-MAD, with every mass set to 25 u, and four hydrogens on each face, which extra anions balance (two H₂O in an oxide). Restraints kept it within 21 Å, the anions apart, and each hydrogen on an anion near its face. That potential, with D3's dispersion, laid the sheet on the film and set the stack's height. Then r²SCAN+rVV10 relaxed its atoms for up to about eight steps at Γ, and r²SCAN at one other k-point lined up the sheet and the film's middle by the potentials at their atoms. The insulator's edges are medians over 6 cells of the glass alone, which PET-MAD quenched and r²SCAN relaxed. They are from PBE0 with 1/ε∞ of exact exchange, in one snapshot of PET-MAD's zero-point and 300 K vibrations. The sheet is cut from the 2H crystal, as r²SCAN+rVV10 relaxes that. Its edges are the free sheet's in HSE06, each moved as spin–orbit coupling moves r²SCAN's. The code is our DFT code, but for the crystal, the spin–orbit shifts and the glass's ε∞, which are VASP's.", "check_against_measurements": {"summary": "This method failed its check, against 20 barriers for holes by photoemission on MoS₂ and WS₂ of one or more layers. A change of insulator was 1.31 eV off (root mean square), where 0.5 was allowed and predicting no change gives 1.28. The values were 1.0 eV off, and the worst, one each of TiO₂ and ZnO, 2.5 eV. Three changes of channel on silica were 0.95 eV off, against 0.57. Six conduction edges by internal photoemission were from 0.4 eV too low to 1.4 eV too high. These figures are from before hydrogen was tethered to the anions in the melt. The channel's gap, which the barrier for electrons subtracts, is unchecked, as are the density, the permittivity and the bonds.", "properties": {}}, "caveats": ["The barriers rest on the dipoles of the film's faces, which the potential and the assumed amount of hydrogen set, and the standard errors leave that out. The potential feels no long-range field, and nothing keeps a film unpolarised. So a stack's barriers are for the film's middle, between faces whose own can differ by 2 eV. An insulator that is grown on a sheet may meet it quite differently, and its screening of the sheet's gap isn't included.", "A stack has a gap if r²SCAN gives it over 0.3 eV at its one k-point. The others are averaged in, and the mean is unsound if they are the majority.", "By our own rule, a cell is partly crystallised if its cations' strongest Bragg peak is over half a perfect crystal's. Glassy ones have 0.15 to 0.4 of it, and some lie between.", "The hybrid's gaps of these glasses can miss those of real films by about 2 eV either way. Silica's is 9.9 eV against a measured 8.9 (Afanas'ev and Stesmans, 2000).", "The quick quench leaves defects in some films, such as molecules of water, or silicon with under four anions."], "this_stack": {"electron_barrier_ev": 1.254, "hole_barrier_ev": 2.395, "r2scan_gap_at_one_k_point_ev": 1.978}, "mean_of_all_stacks": {"electron_barrier_ev": 1.47, "hole_barrier_ev": 2.178, "percent_with_a_gap": 100.0}, "partly_crystallised": false, "strongest_bragg_peak_of_the_cations": 0.286, "closest_pair_across_without_hydrogen": {"atoms": "Se–O", "angstrom": 2.82}, "hydrogens_on_no_anion": 0, "oxygens_with_two_or_more_hydrogens": 1, "quench_ps": 13.8, "structure_from_learned_potential": {"lattice_angstrom": [[11.46, 0.0, 0.0], [-5.73, 9.924, 0.0], [0.0, 0.0, 23.797]], "sites_fractional": [["Mo", 0.1451, 0.6573, 0.0654], ["Se", 0.8139, 0.3236, 0.9965], ["Se", 0.8126, 0.325, 0.1346], ["Mo", 0.3119, 0.9904, 0.0656], ["Se", 0.9784, 0.6576, 0.9952], ["Se", 0.9778, 0.6573, 0.1345], ["Mo", 0.1453, 0.1577, 0.0662], ["Se", 0.8124, 0.8268, 0.9959], ["Se", 0.8113, 0.8235, 0.1346], ["Mo", 0.3114, 0.491, 0.0658], ["Se", 0.9779, 0.1567, 0.9968], ["Se", 0.9789, 0.1578, 0.136], ["Mo", 0.4779, 0.8245, 0.0653], ["Se", 0.1453, 0.4907, 0.996], ["Se", 0.1459, 0.4921, 0.1358], ["Mo", 0.4761, 0.3222, 0.0659], ["Se", 0.1454, 0.9915, 0.9959], ["Se", 0.1446, 0.9899, 0.135], ["Mo", 0.6449, 0.6603, 0.064], ["Se", 0.311, 0.3234, 0.9968], ["Se", 0.3115, 0.3247, 0.1358], ["Mo", 0.8116, 0.9913, 0.0663], ["Se", 0.4773, 0.6579, 0.9951], ["Se", 0.4793, 0.6588, 0.1345], ["Mo", 0.6455, 0.1576, 0.0659], ["Se", 0.3111, 0.824, 0.9959], ["Se", 0.3116, 0.8237, 0.1348], ["Mo", 0.8127, 0.4909, 0.0645], ["Se", 0.4785, 0.1573, 0.9963], ["Se", 0.4784, 0.1572, 0.1355], ["Mo", 0.9781, 0.824, 0.0649], ["Se", 0.6423, 0.489, 0.9965], ["Se", 0.6445, 0.4943, 0.1322], ["Mo", 0.9801, 0.325, 0.0661], ["Se", 0.6455, 0.9913, 0.9962], ["Se", 0.644, 0.9905, 0.1355], ["O", 0.6099, 0.6582, 0.8211], ["Zr", 0.2801, 0.2903, 0.5935], ["O", 0.8745, 0.2292, 0.8316], ["Zr", 0.0212, 0.3861, 0.3229], ["Zr", 0.3137, 0.9884, 0.6054], ["O", 0.2598, 0.816, 0.5521], ["Zr", 0.0359, 0.1407, 0.6931], ["O", 0.7637, 0.4467, 0.3648], ["O", 0.4705, 0.754, 0.6139], ["O", 0.2137, 0.8911, 0.6711], ["Zr", 0.8574, 0.6003, 0.4244], ["Zr", 0.8635, 0.2607, 0.7497], ["O", 0.3983, 0.7268, 0.3203], ["O", 0.6098, 0.7872, 0.3797], ["Zr", 0.5302, 0.6106, 0.5978], ["O", 0.9082, 0.0007, 0.3702], ["O", 0.4052, 0.4005, 0.3108], ["Zr", 0.551, 0.6546, 0.7443], ["O", 0.8185, 0.5639, 0.8185], ["O", 0.4866, 0.4048, 0.5634], ["O", 0.1026, 0.3194, 0.7597], ["O", 0.8616, 0.936, 0.8583], ["O", 0.8158, 0.3297, 0.6063], ["O", 0.8944, 0.6227, 0.6609], ["O", 0.8831, 0.0843, 0.7483], ["Zr", 0.8772, 0.8363, 0.5104], ["O", 0.6855, 0.0582, 0.582], ["O", 0.8552, 0.1913, 0.5041], ["Zr", 0.2719, 0.6371, 0.5714], ["O", 0.7148, 0.3011, 0.779], ["Zr", 0.8817, 0.7956, 0.6617], ["O", 0.0505, 0.6336, 0.4083], ["Zr", 0.186, 0.9684, 0.7543], ["Zr", 0.9012, 0.2042, 0.5898], ["O", 0.5416, 0.1583, 0.5509], ["O", 0.9487, 0.8472, 0.5844], ["O", 0.35, 0.6355, 0.7401], ["Zr", 0.6197, 0.198, 0.6353], ["O", 0.3565, 0.1801, 0.7674], ["O", 0.933, 0.4608, 0.727], ["Zr", 0.9605, 0.1174, 0.8294], ["O", 0.2548, 0.112, 0.5566], ["O", 0.4265, 0.3629, 0.8716], ["O", 0.7697, 0.721, 0.4328], ["O", 0.6929, 0.7707, 0.6466], ["O", 0.5889, 0.4403, 0.7716], ["O", 0.8157, 0.2755, 0.2934], ["O", 0.3057, 0.4851, 0.6156], ["Zr", 0.1111, 0.7352, 0.3299], ["Zr", 0.6255, 0.4953, 0.858], ["Zr", 0.3517, 0.8069, 0.7072], ["O", 0.496, 0.8672, 0.4639], ["O", 0.2182, 0.6122, 0.4795], ["O", 0.0833, 0.2673, 0.2892], ["Zr", 0.5865, 0.736, 0.4691], ["Zr", 0.4933, 0.8801, 0.3748], ["O", 0.2362, 0.1048, 0.3543], ["O", 0.7935, 0.8689, 0.2666], ["O", 0.1892, 0.8697, 0.271], ["O", 0.8595, 0.0372, 0.6412], ["Zr", 0.6505, 0.9318, 0.653], ["Zr", 0.3807, 0.0859, 0.3898], ["O", 0.1937, 0.6277, 0.6619], ["O", 0.0422, 0.8401, 0.8022], ["O", 0.0052, 0.3214, 0.6667], ["Zr", 0.9803, 0.5009, 0.642], ["Zr", 0.5503, 0.3155, 0.5039], ["O", 0.9346, 0.7371, 0.3468], ["O", 0.0762, 0.4944, 0.572], ["O", 0.7794, 0.7089, 0.7401], ["O", 0.3105, 0.8888, 0.768], ["O", 0.9925, 0.7498, 0.4841], ["O", 0.5276, 0.2551, 0.3484], ["O", 0.1316, 0.2447, 0.4196], ["O", 0.2385, 0.3276, 0.5123], ["O", 0.4169, 0.6107, 0.522], ["O", 0.1171, 0.1065, 0.7868], ["O", 0.6468, 0.3611, 0.6794], ["Zr", 0.9065, 0.1137, 0.4317], ["O", 0.2502, 0.2775, 0.68], ["Zr", 0.6436, 0.0597, 0.4971], ["O", 0.2903, 0.8542, 0.3868], ["O", 0.5213, 0.5245, 0.6745], ["O", 0.3727, 0.4411, 0.7592], ["O", 0.7077, 0.0632, 0.408], ["Zr", 0.7019, 0.2274, 0.3713], ["Zr", 0.2165, 0.2669, 0.3401], ["O", 0.6383, 0.617, 0.3183], ["Zr", 0.2846, 0.2898, 0.814], ["Zr", 0.2279, 0.4579, 0.7031], ["O", 0.709, 0.1341, 0.6916], ["O", 0.2295, 0.463, 0.365], ["Zr", 0.2024, 0.1373, 0.4772], ["Zr", 0.6119, 0.4299, 0.3118], ["O", 0.4498, 0.5524, 0.4233], ["Zr", 0.2605, 0.4683, 0.4559], ["O", 0.1363, 0.253, 0.8768], ["O", 0.2489, 0.9864, 0.4595], ["O", 0.3987, 0.2511, 0.4459], ["O", 0.5807, 0.1725, 0.446], ["Zr", 0.4598, 0.3291, 0.7079], ["Zr", 0.1814, 0.778, 0.4673], ["Zr", 0.7818, 0.5108, 0.7391], ["O", 0.0682, 0.5646, 0.2935], ["O", 0.0012, 0.0264, 0.4818], ["O", 0.6765, 0.6968, 0.5361], ["Zr", 0.8031, 0.8129, 0.3443], ["O", 0.5253, 0.0493, 0.3414], ["O", 0.6737, 0.3333, 0.8851], ["O", 0.4144, 0.1782, 0.6459], ["O", 0.7254, 0.46, 0.4795], ["O", 0.4682, 0.9728, 0.6473], ["O", 0.0389, 0.9638, 0.6949], ["O", 0.5605, 0.8439, 0.7259], ["O", 0.7473, 0.9277, 0.4862], ["Zr", 0.8478, 0.7661, 0.8286], ["O", 0.7612, 0.6591, 0.8996], ["Zr", 0.4508, 0.5939, 0.3405], ["O", 0.9157, 0.2958, 0.3923], ["O", 0.6817, 0.3907, 0.2431], ["O", 0.0762, 0.1955, 0.5982], ["H", 0.2228, 0.9401, 0.2436], ["H", 0.8398, 0.9599, 0.2529], ["H", 0.7273, 0.4529, 0.2127], ["H", 0.7798, 0.3087, 0.2641], ["H", 0.6204, 0.237, 0.7753], ["H", 0.721, 0.3145, 0.8548], ["H", 0.1421, 0.3223, 0.9014], ["H", 0.6088, 0.2488, 0.9019]]}, "structure_after_r2scan": {"lattice_angstrom": [[11.46, 0.0, 0.0], [-5.73, 9.924, 0.0], [0.0, 0.0, 23.797]], "sites_fractional": [["Mo", 0.0888, 0.6225, 0.0688], ["Se", 0.7573, 0.2886, 0.9988], ["Se", 0.7558, 0.2887, 0.1376], ["Mo", 0.2548, 0.9557, 0.0683], ["Se", 0.9229, 0.623, 0.9982], ["Se", 0.9216, 0.6234, 0.1377], ["Mo", 0.0886, 0.1225, 0.069], ["Se", 0.756, 0.7926, 0.9979], ["Se", 0.754, 0.7879, 0.1378], ["Mo", 0.256, 0.457, 0.0692], ["Se", 0.9222, 0.1224, 0.9989], ["Se", 0.9223, 0.1224, 0.1391], ["Mo", 0.422, 0.7897, 0.0686], ["Se", 0.0893, 0.456, 0.999], ["Se", 0.089, 0.4562, 0.1392], ["Mo", 0.4218, 0.2889, 0.068], ["Se", 0.0882, 0.9564, 0.9982], ["Se", 0.0877, 0.955, 0.1383], ["Mo", 0.589, 0.6246, 0.0669], ["Se", 0.2555, 0.2902, 0.9999], ["Se", 0.2562, 0.2893, 0.1387], ["Mo", 0.7553, 0.9563, 0.0691], ["Se", 0.4207, 0.6232, 0.998], ["Se", 0.4239, 0.6241, 0.1384], ["Mo", 0.5888, 0.1223, 0.0684], ["Se", 0.2548, 0.7889, 0.9987], ["Se", 0.2554, 0.7895, 0.1384], ["Mo", 0.7558, 0.4559, 0.0677], ["Se", 0.4221, 0.1221, 0.9983], ["Se", 0.4218, 0.1228, 0.1382], ["Mo", 0.9208, 0.7893, 0.0678], ["Se", 0.5887, 0.456, 0.9979], ["Se", 0.5874, 0.4576, 0.1363], ["Mo", 0.9232, 0.2892, 0.0689], ["Se", 0.5891, 0.956, 0.9986], ["Se", 0.5883, 0.9561, 0.1388], ["O", 0.626, 0.6674, 0.8169], ["Zr", 0.2967, 0.2948, 0.5916], ["O", 0.89, 0.2313, 0.8314], ["Zr", 0.04, 0.4034, 0.3223], ["Zr", 0.3269, 0.9978, 0.6026], ["O", 0.2758, 0.8227, 0.5523], ["Zr", 0.0513, 0.1487, 0.6921], ["O", 0.7764, 0.4569, 0.3662], ["O", 0.4844, 0.7615, 0.614], ["O", 0.2284, 0.899, 0.6686], ["Zr", 0.8794, 0.6128, 0.4244], ["Zr", 0.8756, 0.2653, 0.7513], ["O", 0.418, 0.7421, 0.3199], ["O", 0.6301, 0.8004, 0.3791], ["Zr", 0.5466, 0.62, 0.5969], ["O", 0.9263, 0.0118, 0.371], ["O", 0.4223, 0.4137, 0.31], ["Zr", 0.566, 0.6657, 0.7404], ["O", 0.8264, 0.5648, 0.8195], ["O", 0.506, 0.4172, 0.5625], ["O", 0.1285, 0.3311, 0.7615], ["O", 0.8671, 0.9312, 0.8586], ["O", 0.8312, 0.338, 0.6068], ["O", 0.9082, 0.6264, 0.6605], ["O", 0.8967, 0.0927, 0.747], ["Zr", 0.8961, 0.8507, 0.5086], ["O", 0.7033, 0.0691, 0.5806], ["O", 0.8718, 0.2039, 0.5032], ["Zr", 0.2842, 0.6411, 0.5714], ["O", 0.7195, 0.2945, 0.7817], ["Zr", 0.8961, 0.799, 0.6611], ["O", 0.0732, 0.6473, 0.4073], ["Zr", 0.1959, 0.9743, 0.7524], ["Zr", 0.9206, 0.2179, 0.5887], ["O", 0.5611, 0.1699, 0.5489], ["O", 0.9588, 0.8503, 0.5832], ["O", 0.366, 0.6473, 0.7372], ["Zr", 0.6339, 0.2047, 0.6346], ["O", 0.3643, 0.1893, 0.7664], ["O", 0.9431, 0.465, 0.728], ["Zr", 0.966, 0.1109, 0.8289], ["O", 0.2681, 0.1194, 0.5538], ["O", 0.4215, 0.3844, 0.8685], ["O", 0.7885, 0.7315, 0.4329], ["O", 0.7078, 0.7808, 0.6481], ["O", 0.5996, 0.4411, 0.7718], ["O", 0.8356, 0.2962, 0.2918], ["O", 0.3248, 0.4944, 0.6155], ["Zr", 0.1338, 0.7518, 0.3303], ["Zr", 0.622, 0.4963, 0.858], ["Zr", 0.3669, 0.8187, 0.7052], ["O", 0.5145, 0.879, 0.4637], ["O", 0.231, 0.6196, 0.481], ["O", 0.097, 0.2793, 0.29], ["Zr", 0.6037, 0.7476, 0.4687], ["Zr", 0.5152, 0.8946, 0.3744], ["O", 0.2488, 0.1247, 0.3697], ["O", 0.821, 0.8855, 0.2669], ["O", 0.2269, 0.9083, 0.2802], ["O", 0.8763, 0.051, 0.6401], ["Zr", 0.6663, 0.9424, 0.6516], ["Zr", 0.4042, 0.0996, 0.3902], ["O", 0.2068, 0.636, 0.6605], ["O", 0.0499, 0.844, 0.7981], ["O", 0.023, 0.3305, 0.6692], ["Zr", 0.9947, 0.5067, 0.6434], ["Zr", 0.574, 0.3317, 0.504], ["O", 0.9549, 0.7488, 0.3466], ["O", 0.0898, 0.49, 0.5733], ["O", 0.7947, 0.7113, 0.7389], ["O", 0.3256, 0.9003, 0.7662], ["O", 0.0155, 0.7667, 0.4824], ["O", 0.5421, 0.2632, 0.3432], ["O", 0.1469, 0.2636, 0.4196], ["O", 0.2618, 0.3382, 0.5105], ["O", 0.4327, 0.6206, 0.5211], ["O", 0.1218, 0.1086, 0.7814], ["O", 0.6599, 0.3622, 0.6816], ["Zr", 0.9249, 0.1269, 0.4315], ["O", 0.2651, 0.2847, 0.6784], ["Zr", 0.6613, 0.0721, 0.4965], ["O", 0.3136, 0.868, 0.3879], ["O", 0.5468, 0.5334, 0.6721], ["O", 0.3916, 0.4546, 0.754], ["O", 0.7256, 0.0757, 0.4074], ["Zr", 0.7209, 0.2395, 0.3691], ["Zr", 0.2336, 0.2833, 0.3397], ["O", 0.6575, 0.6296, 0.3188], ["Zr", 0.2852, 0.2984, 0.8086], ["Zr", 0.2442, 0.4675, 0.701], ["O", 0.7216, 0.1417, 0.6916], ["O", 0.248, 0.4759, 0.3636], ["Zr", 0.2239, 0.1518, 0.471], ["Zr", 0.6309, 0.4437, 0.3103], ["O", 0.4669, 0.5676, 0.422], ["Zr", 0.2776, 0.4798, 0.4557], ["O", 0.1411, 0.2342, 0.8755], ["O", 0.2786, 0.0015, 0.4615], ["O", 0.4267, 0.2714, 0.4465], ["O", 0.5983, 0.1858, 0.4435], ["Zr", 0.4732, 0.3364, 0.707], ["Zr", 0.204, 0.7928, 0.4677], ["Zr", 0.7929, 0.5162, 0.74], ["O", 0.0882, 0.5833, 0.2922], ["O", 0.0229, 0.0421, 0.4815], ["O", 0.6935, 0.7118, 0.5356], ["Zr", 0.8236, 0.825, 0.3441], ["O", 0.5462, 0.0615, 0.3396], ["O", 0.6456, 0.3191, 0.8781], ["O", 0.4274, 0.1885, 0.6427], ["O", 0.7526, 0.4767, 0.4812], ["O", 0.4835, 0.984, 0.6451], ["O", 0.0529, 0.9707, 0.6906], ["O", 0.5757, 0.8566, 0.7245], ["O", 0.767, 0.9404, 0.4846], ["Zr", 0.8535, 0.7622, 0.8288], ["O", 0.7596, 0.6551, 0.9], ["Zr", 0.4705, 0.6084, 0.3391], ["O", 0.9319, 0.3082, 0.3904], ["O", 0.7224, 0.4297, 0.2429], ["O", 0.0941, 0.2093, 0.5966], ["H", 0.2618, 0.9568, 0.2457], ["H", 0.865, 0.9763, 0.2527], ["H", 0.7821, 0.4997, 0.2172], ["H", 0.8036, 0.334, 0.2626], ["H", 0.6311, 0.2309, 0.7679], ["H", 0.6871, 0.3028, 0.843], ["H", 0.16, 0.2907, 0.9081], ["H", 0.57, 0.2343, 0.8897]]}, "definitions": "The barrier for holes is the channel's valence edge less the insulator's, and that for electrons is the insulator's conduction edge less the channel's. By our own rule, the glass's valence edge passes over one filled level for every 20 anions, which in oxides usually puts it 0.2 to 0.7 eV under the highest, and with nitrogen can put it further. Its conduction edge passes over up to as many empty levels that are spread over fewer than ten atoms.", "run_times": ["r²SCAN and HSE06 on the channel in our DFT code, 2 runs (3 to 12 atoms): 10 to 58 s each on 16 vCPUs (AMD EPYC).", "melt, quench and vibrations of the glass with PET-MAD, 6 runs (99 atoms): 888 to 1,535 s each on 4 vCPUs (AMD EPYC, Intel Xeon).", "r²SCAN relaxation of the glass in our DFT code, 6 runs (99 atoms): 70 to 394 s each on 16 vCPUs (AMD EPYC, Intel Xeon).", "levels of the glass in our DFT code, once with HSE06 and twice with dielectric-dependent PBE0, 6 runs (99 atoms): 195 to 486 s each on 16 vCPUs (AMD EPYC, Intel Xeon).", "melt and quench of the film with PET-MAD, 16 runs (129 atoms): 1,413 to 2,103 s each on 4 vCPUs (AMD EPYC).", "relaxation of the sheet on the film with PET-MAD and D3, 16 runs (165 atoms): 474 to 759 s each on 4 vCPUs (AMD EPYC).", "r²SCAN+rVV10 relaxation of the stack in our DFT code, 16 runs (165 atoms): 70 to 221 s each on 16 vCPUs (AMD EPYC)."]}